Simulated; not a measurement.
{"formula": "YBiS3", "space_group": "P2_1/m", "property": "dielectric response", "method": {"name": "r²SCAN perturbation theory for the field, and r²SCAN+rVV10 finite displacements for the vibrations, at 0 K", "program": "dft", "known_error": "In our tests of r²SCAN on salts of Pb or Bi, without spin–orbit coupling, the static permittivity was typically 17% from the measured one and up to 68% (12 crystals), and no electronic permittivity under 10 was compared with a measurement."}, "notes": ["The indices and the reflectance, at normal incidence, hold well below the gap and above the vibrations, and the polarisability is by Clausius and Mossotti's relation. A single permittivity is a mean over directions, and the single index and the reflectance follow from the mean electronic permittivity. The principal indices are listed lowest first, and the birefringence is their spread.", "Tensors have x along a and y in the plane of a and b, and a Born tensor is that of the atom at its site's listed position, with a row for each direction of the field. An element's sites are numbered in the structure's order.", "The listed frequencies are harmonic, at Γ and transverse, with each degenerate set given once. Stability away from Γ wasn't calculated.", "The remaining notes are on the crystal's structure and ground state.", "Without spin–orbit coupling, the gap in r²SCAN+rVV10 of a compound of Pb, Bi or Po can be far wider than the real one, as it is in PbTe and Bi₂Te₃.", "With spin–orbit coupling a gap in r²SCAN+rVV10 is usually too narrow, so it needn't be nearer the real one than the gap without."], "values": {"static_permittivity": 17.9, "electronic_permittivity": 7.08, "ionic_permittivity": 10.8, "refractive_index": 2.66, "principal_refractive_indices": [2.337, 2.781, 2.839], "birefringence": 0.501, "reflectance_below_the_gap": 0.206, "electronic_polarisability_Å3_per_formula_unit": 20.6, "static_permittivity_tensor": [[20.6, 0, -0.4], [0, 25.7, 0], [-0.4, 0, 7.46]], "electronic_permittivity_tensor": [[7.72, 0, -0.13], [0, 8.06, 0], [-0.13, 0, 5.47]], "born_charges_e": [{"site": "Y", "mean": 3.67, "tensor": [[4.5, 0, -0.18], [0, 4.07, 0], [-0.21, 0, 2.45]]}, {"site": "Bi", "mean": 3.96, "tensor": [[4.55, 0, 0.17], [0, 5.21, 0], [0.15, 0, 2.13]]}, {"site": "S1", "mean": -2.35, "tensor": [[-3.29, 0, 0.09], [0, -2.34, 0], [-0.17, 0, -1.42]]}, {"site": "S2", "mean": -2.36, "tensor": [[-2.53, 0, -0.07], [0, -3.62, 0], [0.16, 0, -0.92]]}, {"site": "S3", "mean": -2.93, "tensor": [[-3.24, 0, 0], [0, -3.32, 0], [0.07, 0, -2.24]]}], "infrared_active_frequencies_cm-1": [69, 74, 128, 169, 192, 220, 222, 230, 246, 252, 275, 279], "permittivity_that_each_adds": [1.21, 0.0, 1.13, 3.87, 2.26, 0.14, 0.59, 0.65, 0.47, 0.29, 0.16, 0.05], "other_optical_frequencies_cm-1": [46, 54, 56, 85, 114, 121, 186, 200, 220, 226, 233, 235, 259, 275, 291], "highest_polar_longitudinal_frequency_cm-1": 319}, "structure": {"cell": {"a": 7.118, "b": 3.995, "c": 9.071, "beta": 90.48}, "sites": [["Y", "2e", 0.0751, 0.25, 0.1959], ["Bi", "2e", 0.4149, 0.25, 0.8017], ["S", "2e", 0.096, 0.25, 0.6577], ["S", "2e", 0.4174, 0.25, 0.3399], ["S", "2e", 0.7824, 0.25, 0.9899]], "relaxed_in": "r²SCAN+rVV10", "starting_structure": "a calculated one from the Alexandria database"}, "ground_state": {"method": "r²SCAN+rVV10", "program": "dft", "energy_above_hull_meV_per_atom": 53, "magnetic_order": "none"}, "notes_on_the_results": {"notes": ["Light that passes straight through the layers has indices of 2.779 and 2.839, which differ by 0.060.", "For a field straight across the layers the static permittivity is 7.46. Of the 10.8 that the ions add to the mean permittivity, 3.87 comes from the vibration at 169 cm⁻¹ (kinetic energy 83% S and 13% Y), 2.26 from that at 192 cm⁻¹ (76% S and 23% Y) and 1.21 from that at 69 cm⁻¹ (41% Y, 40% Bi and 19% S). The polar vibrations' mean frequency, weighted by what each adds and taken over inverse squares, is 139 cm⁻¹.", "The lowest optical vibration's kinetic energy is 91% Bi, and the highest one's 92% S.", "The structure's symmetry forbids piezoelectricity."]}, "run_times": {"this_property": ["r²SCAN+rVV10 finite-difference Γ-point phonons with their ground state (10 atoms, 60 k-points): 76 s on 16 vCPUs (Intel Xeon).", "r²SCAN DFPT permittivity and Born charges with their ground state (10 atoms, 60 k-points, further k-points of its own for the field's response): 22 s on 16 vCPUs (AMD EPYC).", "Together these used 26 vCPU-minutes."]}}